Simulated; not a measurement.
{"formula": "La2Ta2O7F2", "space_group": "C2/m", "property": "Seebeck coefficient against doping and temperature", "of": {"carriers": "electrons"}, "method": {"name": "Boltzmann equation at a constant relaxation time, on r²SCAN's bands with spin–orbit coupling", "program": "The DFT code and BoltzTraP2 26.3.1", "known_error": "In our only tests with gaps over 1 eV in r²SCAN, on three oxides and TiCoSb, whose gaps reach 2.2 eV, it fell short of all 14 measured coefficients, typically by a third."}, "notes": ["BoltzTraP2 interpolated the bands from 328 k-points that symmetry leaves distinct, and misses further points near the edges by about 1 meV.", "Each mass is that of one parabolic band with as many electrons and the same conductivity or Seebeck coefficient.", "While one sign of carrier conducts, the coefficient depends on how the relaxation time changes with energy, and not on its length. The second set of values has scattering in proportion to the density of states, which in doped crystals missed measurements by more, nearly always falling short, and sometimes had the wrong sign.", "The highest power factor is sought among the dopings of 10¹⁷ to 10²¹ per cm³ that give the coefficient the carriers' own sign, and leave the Fermi level within 0.5 eV of the gap.", "Doping only moves the Fermi level in the static crystal's bands, which is crude at 10²¹ per cm³. Phonon drag and polarons are left out, and whether the crystal can be so doped or so heated isn't calculated.", "The remaining notes are on the crystal's structure and ground state.", "In a wide-gap oxide of Ti, V, Nb, Ta, Mo or W, the gap in r²SCAN is typically 0 to 15% below the measured edge of absorption, by our tests."], "caution": "Some of these results are doubtful; see the notes after them.", "structure": {"cell": {"a": 15.532, "b": 3.915, "c": 6.719, "beta": 114.54}, "sites": [["La", "4i", 0.2991, 0, 0.3013], ["Ta", "4i", 0.0377, 0, 0.3073], ["O", "2a", 0, 0, 0], ["O", "4i", 0.0823, 0, 0.6634], ["O", "4i", 0.1757, 0, 0.4279], ["O", "4i", 0.4531, 0, 0.6588], ["F", "4i", 0.2884, 0, 0.9193]], "relaxed_in": "r²SCAN", "starting_structure": "a guess, made by putting other elements into another crystal's structure, and relaxing or resizing it with learned potentials"}, "values": {"net_doping_per_cm3": [1e+18, 1e+19, 1e+20, 1e+21], "seebeck_coefficient_microvolt_per_K": {"300 K": [-675, -477, -286, -113], "600 K": [-747, -548, -350, -149], "900 K": [-771, -573, -374, -170]}, "seebeck_coefficient_with_scattering_by_density_of_states_microvolt_per_K": {"300 K": [-610, -413, -235, -147], "600 K": [-763, -565, -371, -189], "900 K": [-800, -602, -404, -201]}, "seebeck_coefficient_by_axis_microvolt_per_K": {"best conducting": {"300 K": [-704, -506, -312, -122], "600 K": [-760, -561, -362, -155], "900 K": [-778, -580, -380, -173]}, "second": {"300 K": [-596, -399, -206, -41], "600 K": [-669, -471, -274, -85], "900 K": [-707, -508, -310, -117]}, "third": {"300 K": [-581, -382, -184, 16], "600 K": [-634, -436, -236, -26], "900 K": [-676, -477, -279, -101]}}, "conductivity_over_relaxation_time_1e18_per_ohm_m_s": {"300 K": [0.01, 0.1, 1.0, 9.9], "600 K": [0.01, 0.1, 1.0, 10], "900 K": [0.011, 0.11, 1.1, 11]}, "conductivity_over_relaxation_time_by_axis_1e18_per_ohm_m_s": {"best conducting": {"300 K": [0.022, 0.22, 2.3, 27], "600 K": [0.027, 0.27, 2.7, 29], "900 K": [0.029, 0.29, 2.9, 31]}, "second": {"300 K": [0.0052, 0.052, 0.46, 2.1], "600 K": [0.0028, 0.027, 0.26, 1.7], "900 K": [0.002, 0.02, 0.2, 1.5]}, "third": {"300 K": [0.0027, 0.026, 0.23, 0.66], "600 K": [0.0011, 0.011, 0.1, 0.47], "900 K": [0.00071, 0.0071, 0.067, 0.39]}}, "fermi_level_above_the_conduction_band_bottom_eV": {"300 K": [-0.13, -0.07, -0.01, 0.09], "600 K": [-0.32, -0.2, -0.08, 0.08], "900 K": [-0.52, -0.34, -0.16, 0.06]}, "conductivity_mass_in_electron_masses": {"300 K": [2.8, 2.8, 2.8, 2.8], "600 K": [2.8, 2.8, 2.8, 2.7], "900 K": [2.7, 2.7, 2.7, 2.6]}, "seebeck_mass_in_electron_masses": {"300 K": [4.1, 4.1, 4.2, 4.2], "600 K": [3.6, 3.6, 3.5, 3.0], "900 K": [2.9, 2.9, 2.8, 2.4]}, "highest_power_factor_over_relaxation_time_1e10_W_per_m_K2_s": {"300 K": 14, "600 K": 24, "900 K": 31}, "doping_at_that_power_factor_per_cm3": {"300 K": 6e+20, "600 K": 8e+20, "900 K": 9e+20}, "seebeck_coefficient_at_that_power_factor_microvolt_per_K": {"300 K": -149, "600 K": -174, "900 K": -180}, "gap_of_these_bands_eV": 3.57}, "ground_state": {"method": "r²SCAN", "program": "dft", "energy_above_hull_meV_per_atom": 0, "magnetic_order": "none"}, "notes_on_the_results": {"notes": ["The bands have a gap of 3.57 eV, against a gap of 3.61 eV without spin–orbit coupling. r²SCAN puts empty f bands too low and filled ones too high, so these results would be unreliable if the narrow f bands of La lay near a band edge, which this calculation doesn't tell.", "Within 0.3 eV of their bottom, the conduction bands have minima at the zone-boundary point k = (1, 0, −0.5) (one valley). Here k is in the reciprocal axes of the conventional cell. Valleys with a barrier of under 15 meV between them count as one.", "The values without an axis are for grains of all orientations side by side. In so low a symmetry the axes are the conductivity's principal ones, which are found anew at each doping and temperature. It can conduct under 5% as well along the second and along the third as it does at best, so the coefficient there is of little use."]}, "run_times": {"this_property": ["r²SCAN+SOC single point with band energies, 2 runs (13 atoms, 48 k-points): 13 s (bands at 69 k-points) and 47 s (bands at 299 k-points) on 16 vCPUs (AMD EPYC).", "BoltzTraP2, band interpolation and Boltzmann transport (13 atoms, 10 bands, 328 irreducible k-points): 6 s on 4 vCPUs (AMD EPYC).", "BoltzTraP2, band interpolation and search for valleys (13 atoms, 10 bands, 328 irreducible k-points): 2 s on 4 vCPUs (AMD EPYC).", "Together these used 17 vCPU-minutes."]}}